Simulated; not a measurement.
{"formula": "Ti2NbGe", "space_group": "P4/mmm", "property": "Bader charges", "method": {"name": "r²SCAN, with Bader's analysis of the density", "program": "our DFT code", "known_error": "In our tests on over 100 crystals, our DFT code's and VASP's mean charges of an element differed by 0.01 e in the median, and by about 0.3 e at most, in perchlorates, where our DFT code's match a calculation with all the electrons."}, "notes": ["A Bader charge is not an oxidation state: in a salt it's usually smaller, and in an alloy it also counts how the atoms share the space.", "Our own script averages the atoms' charges, and gives any maximum of the density on a bond between two like atoms of a non-metal or metalloid to those atoms.", "Electrons between the atoms, as in an electride, count as an atom's unless the density has a maximum there."], "structure": {"cell": {"a": 4.276, "c": 3.519}, "sites": [["Ti", "2e", 0, 0.5, 0.5], ["Nb", "1a", 0, 0, 0], ["Ge", "1c", 0.5, 0.5, 0]], "relaxed_in": "r²SCAN", "starting_structure": "a calculated one from the Alexandria database"}, "values": {"mean_charges_e": {"Ti": 0.95, "Nb": -0.36, "Ge": -1.53}, "mean_basin_volumes_Å3": {"Ti": 11.6, "Nb": 19.5, "Ge": 21.7}}, "ground_state": {"method": "r²SCAN", "program": "our DFT code", "energy_above_hull_meV_per_atom": 60, "magnetic_order": "none"}, "run_times": {"this_property": ["Our DFT code, r²SCAN single point with Bader charges (4 atoms, 3,146 k-points): 21 s on 4 vCPUs (AMD EPYC)."]}}